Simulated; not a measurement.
{"formula": "Rb2KTlF6", "space_group": "P2_1/c", "property": "Bader charges", "method": {"name": "r²SCAN, with Bader's analysis of the density", "program": "our DFT code", "known_error": "In our tests on over 100 crystals, our DFT code's and VASP's mean charges of an element differed by 0.01 e in the median, and by about 0.3 e at most, in perchlorates, where our DFT code's match a calculation with all the electrons."}, "notes": ["A Bader charge is not an oxidation state: in a salt it's usually smaller, and in an alloy it also counts how the atoms share the space.", "Our own script averages the atoms' charges, and gives any maximum of the density on a bond between two like atoms of a non-metal or metalloid to those atoms.", "The values leave out spin–orbit coupling.", "The remaining notes are on the crystal's structure and ground state.", "The gap of a halide in r²SCAN is typically 25 to 35% too narrow, by our tests."], "caution": "The crystal's structure or ground state is in some doubt; see the notes after the results.", "structure": {"cell": {"a": 6.443, "b": 6.62, "c": 11.196, "beta": 125.05}, "sites": [["Rb", "4e", 0.2364, 0.0467, 0.7494], ["K", "2a", 0, 0, 0], ["Tl", "2d", 0.5, 0, 0.5], ["F", "4e", 0.1881, 0.1872, 0.4589], ["F", "4e", 0.2662, 0.7322, 0.4493], ["F", "4e", 0.3584, 0.0332, 0.2723]], "relaxed_in": "r²SCAN", "starting_structure": "a calculated one from the Alexandria database"}, "values": {"mean_charges_e": {"Rb": 0.91, "K": 0.89, "Tl": 1.91, "F": -0.77}, "mean_basin_volumes_Å3": {"Rb": 27.1, "K": 18.9, "Tl": 15.0, "F": 17.8}}, "ground_state": {"method": "r²SCAN", "program": "our DFT code", "energy_above_hull_meV_per_atom": 0, "magnetic_order": "none"}, "notes_on_the_results": {"notes": ["The remaining notes are on the crystal's structure and ground state.", "Learned potentials relaxed some other structures of this formula and put them higher, and DFT didn't calculate them, so one may still be lower."]}, "run_times": {"this_property": ["Our DFT code, r²SCAN single point with Bader charges (20 atoms, 96 k-points): 15 s on 16 vCPUs (Intel Xeon)."]}}